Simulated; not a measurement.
{"formula": "V3Ga", "space_group": "Pm-3n", "property": "sound speeds, the Debye temperature, and rough estimates of the thermal conductivity", "method": {"name": "Christoffel's equation for sound, starting from the crystal as relaxed in r²SCAN+D4", "program": "dft", "run_in": "r²SCAN+D4", "by_quantity": ["Debye temperature, longitudinal speed of sound, transverse speed of sound: r²SCAN+D4, from the elastic constants"], "in_general": "The elastic constants, from strained cells in the ground state's own method, give the speeds and the Debye temperature. Cahill's model gives the conductivity of a glass, and Slack's formula a rough one for the crystal, with no scattering calculated and the anharmonicity guessed from Poisson's ratio. In our test on 51 measured crystals, with r²SCAN's elastic constants, Slack's was typically off by a factor of 2.6, either way. The ground state's own program gives the stresses. Our own scripts fit the elastic constants to them, and apply the published formulas."}, "values": {"longitudinal_sound_speed_of_a_polycrystal_in_km/s": 5.87, "shear_sound_speed_of_a_polycrystal_in_km/s": 3.18, "Debye_mean_of_the_sound_speeds_in_km/s": 3.55, "highest_sound_speed_in_any_direction_in_km/s": 5.95, "lowest_sound_speed_in_any_direction_in_km/s": 3.11, "acoustic_impedance_of_a_polycrystal_in_MRayl": 39.2, "Debye_temperature_from_the_elastic_constants_in_K": 440, "least_lattice_thermal_conductivity_at_300_K_by_Cahill's_model_in_W/(m_K)": 1.02, "lattice_thermal_conductivity_at_300_K_by_Slack's_formula_in_W/(m_K)": null}, "structure": {"cell": {"a": 4.8}, "sites": [["V", "6c", 0.25, 0, 0.5], ["Ga", "2a", 0, 0, 0]], "relaxed_in": "r²SCAN+D4", "starting_structure": "a calculated one from the Materials Project"}, "notes_on_the_results": {"notes": ["Sound, from the elastic constants by the DFT code's r²SCAN+D4: in a polycrystal 5.87 km/s lengthwise and 3.18 in shear, from a bulk modulus of 140 GPa, a shear modulus of 67.7 GPa and a density of 6.68 g/cm³. Its acoustic impedance is 39.2 MRayl.", "The three waves' speeds in km/s are 5.95, 3.11 and 3.11 along a. Over all directions they range from 3.11 to 5.95.", "Debye temperature: 440 K, from a mean speed of 3.55 km/s, which is over the single crystal's directions and weights the slowest waves most.", "Cahill's model gives 1.02 W/(m K) at 300 K for the conductivity that its lattice would have as a glass, which is roughly the least that it could have.", "In r²SCAN+D4 it is a metal, whose electrons carry and scatter heat, so Slack's estimate is left out.", "A scan of these strained cells with the program dftd4 found no sharp step in D4."]}, "run_times": {"this_calculation": ["r²SCAN+D4 relaxation in a fixed cell for the elastic constants, 5 runs (8 atoms, 14×14×14 k-mesh, spin-polarised): from 2.4 min (2 steps) to 13 min (6 steps) on 16 vCPUs (AMD EPYC), summing to 42 min.", "dftd4, D4 dispersion coefficients under strain (8 atoms): 1 s on 4 vCPUs (AMD EPYC).", "Together these used 11 vCPU-hours."]}}